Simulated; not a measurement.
{"formula": "MgGa12Al6", "space_group": "R-3", "property": "electric field gradients and quadrupole couplings", "method": {"name": "r²SCAN", "program": "dft", "known_error": "In our tests on 74 crystals, 83 quadrupole couplings of various elements lay typically 10% from the measured ones, and within 25% four times in five, though small ones can be far off."}, "notes": ["The gradients are for atoms at rest. Vzz is the tensor's principal value of largest size. A coupling is the size of eQVzz/h, for the isotope's tabulated quadrupole moment Q (Stone, IAEA, INDC(NDS)-0833, 2021). A site's number counts its element's sites in the structure's order."], "caution": "Some of these results are doubtful; see the notes after them.", "values": {"sites": {"Mg": {"Vzz_1e21_V_per_m2": -0.01}, "Ga1": {"Vzz_1e21_V_per_m2": 2.26, "asymmetry": 0.46, "isotope": "69Ga", "quadrupole_coupling_size_MHz": 9.33, "highest_NQR_line_MHz": 4.83}, "Ga2": {"Vzz_1e21_V_per_m2": 1.29, "asymmetry": 0.49, "isotope": "69Ga", "quadrupole_coupling_size_MHz": 5.34, "highest_NQR_line_MHz": 2.77}, "Al": {"Vzz_1e21_V_per_m2": 0.44, "asymmetry": 0.4, "Vzz_axis": "at 52° to its shortest bond (to Ga)", "isotope": "27Al", "quadrupole_coupling_size_MHz": 1.56, "highest_NQR_line_MHz": 0.454}}}, "structure": {"cell": {"a": 12.589, "c": 7.082}, "sites": [["Mg", "3a", 0, 0, 0], ["Ga", "18f", 0.0134, 0.1413, 0.6636], ["Ga", "18f", 0.0652, 0.5611, 0.6697], ["Al", "18f", 0.0332, 0.2788, 0.3285]], "relaxed_in": "r²SCAN", "starting_structure": "a calculated one from the Alexandria database"}, "ground_state": {"method": "r²SCAN", "program": "dft", "energy_above_hull_meV_per_atom": 106, "magnetic_order": "none"}, "notes_on_the_results": {"notes": ["At Al, a coarser mesh of k-points changes the gradient by 5%.", "By Löwdin's projections, Al's p orbital along the axis of Vzz holds 0.60 electrons, and the two across it 0.62 each on average. These counts move charge from anions to cations, so they compare only between sites with like neighbours, and to about 0.03 electron. In our tests an imbalance of under 0.2 electron followed the gradient poorly.", "At Mg, Ga1 and Ga2, a coarser mesh of k-points may change the gradient by up to a quarter, or by 0.04 × 10²¹ V/m² where it is small.", "At Mg the asymmetry comes out as 0.00, and 25Mg's coupling and highest NQR line as 0.061 and 0.018 MHz. Only Vzz is given as a value, and it shows only that the gradient is near zero, since in a metal so small a one may be mostly the k-mesh's noise."]}, "run_times": {"this_property": ["r²SCAN single point with electric field gradients, 2 runs (19 atoms): 17 s (7×7×7 k-mesh) and 19 s (640 k-points) on 16 vCPUs (Intel Xeon).", "r²SCAN single point (19 atoms, 7×7×7 k-mesh): 21 s on 16 vCPUs (AMD EPYC).", "Together these used 15 vCPU-minutes."]}}